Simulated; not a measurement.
{"formula": "CaRhBi2", "space_group": "P4/nmm", "property": "magnetic moments under pressure", "method": {"name": "r²SCAN+rVV10, from cells of slightly less and more volume with the shape and atoms relaxed, at 0 K", "program": "dft", "known_error": "In our tests of r²SCAN on three strongly magnetic metals, the net moment's fall with pressure was within 12% of the measured one in two of them, but three times too small in YFe₂, and in 29 crystals whose d ln m/d ln V was 1 or more, another meta-GGA found no magnetic order in half, and typically differed by a factor of two in the rest."}, "notes": ["The values leave out spin–orbit coupling.", "The remaining notes are on the crystal's structure and ground state.", "The magnetic orders were compared without spin–orbit coupling, which is strong on Rh, and can change which is lowest."], "caution": "The crystal's structure or ground state is in some doubt; see the notes after the results.", "values": {"log_moment_slope_with_log_volume": 2.4, "hydrostatic_bulk_modulus_GPa": 51.7}, "structure": {"origin_choice": 2, "cell": {"a": 4.532, "c": 9.864}, "sites": [["Ca", "2c", 0.25, 0.25, 0.2374], ["Rh", "2a", 0.75, 0.25, 0], ["Bi", "2b", 0.75, 0.25, 0.5], ["Bi", "2c", 0.25, 0.25, 0.8484]], "relaxed_in": "r²SCAN+rVV10", "starting_structure": "a calculated one from the Alexandria database"}, "ground_state": {"method": "r²SCAN+rVV10", "program": "dft", "energy_above_hull_meV_per_atom": 32, "magnetic_order": "ferromagnetic", "kind_of_order_is_decided_in_this_method": false}, "notes_on_the_results": {"notes": ["With 2% less and more volume (steps of 0.02 in ln V), and the shape and atoms relaxed, in the same magnetic order, the pressure changes by +1.08 and −0.99 GPa, which is a bulk modulus of 51.7 GPa. Each 1% of volume changes a by 0.24% and c by 0.53%.", "The integral of the spin density's size, which is 0.10 μB per atom, changes by −5.45% when squeezed and by +4.13% when stretched, so d ln m/d ln V is 2.40. The net moment changes by −0.023 and +0.018 μB per formula unit.", "The remaining notes are on the crystal's structure and ground state.", "The magnetic order is undecided, since the lowest states are too close to rank with confidence. DFT often gives a metal weak moments that the real one lacks, so this one's may not be real."]}, "run_times": {"this_property": ["r²SCAN+rVV10 relaxation in a fixed cell, 5 runs (8 atoms, 432 k-points, spin-polarised): from 12 s (1 step) to 55 s (4 steps) on 16 vCPUs (Intel Xeon), summing to 2.9 min."]}}